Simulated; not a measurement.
{"formula": "HfTa5Mn4", "space_group": "P4/mmm", "property": "relaxed structure and formation energy", "method": {"name": "r²SCAN", "program": "our DFT code", "known_error": "On alloys and other crystals with few anions or none in our tests, it missed measured formation enthalpies by 0.05 eV per atom and volumes by 1.5% on average. Its competing phases and elements may have used any of our builds. Put on one zero, their energies agreed within 0.13 meV per atom in nine of ten, but about one magnetic run in fifty ended in another state."}, "notes": ["A learned potential took the relaxation's first steps, and DFT finished it. No distortion of lower symmetry was looked for, except any that an order of spins or orbitals brings, so the crystal may be unstable against one.", "The values with spin–orbit coupling rest on a further run, with no atom moved. All the others leave it out. In our tests on six compounds, our DFT code and VASP differed by 0.01 eV per atom on average in the coupling's effect on the formation energy.", "The hull is built from a list of measured and predicted phases of these elements, in the same method. Most of those were relaxed by a learned potential and then loosely by DFT, which in a few left the potential's cell as it was.", "In our tests the cohesive energies of 22 transition metals missed by 0.4 eV per atom on average, and a compound carries its elements' errors in proportion.", "The states at the Fermi level are averaged over about 0.1 eV.", "A label such as Ta1 counts that element's sites, in the structure's order.", "The formation energy is relative to hcp Hf, bcc Ta and antiferromagnetic δ-Mn (lower in r²SCAN than its usual form).", "Our list of phases has no other structure of this formula, so none was compared."], "values": {"formation_energy_eV_per_atom": -0.056, "energy_above_hull_meV_per_atom": 57, "cohesive_energy_eV_per_atom": 5.96, "band_gap_eV": 0.0, "states_at_fermi_level_per_eV_per_atom": 0.5, "unenhanced_sommerfeld_coefficient_mJ_per_K2_per_mol_of_atoms": 1.18, "density_g_per_cm3": 14.19, "volume_Å3_per_atom": 15.24, "magnetic_order": "none", "formation_energy_with_spin_orbit_eV_per_atom": -0.069, "band_gap_with_spin_orbit_eV": 0.0, "states_at_fermi_level_with_spin_orbit_per_eV_per_atom": 0.49, "dimensions_of_bonding": 3, "is_polar": false, "nearest_neighbours_Å": {"Ta–Mn": 2.63, "Hf–Ta": 3.0}, "neighbours": {"Hf": "8 Ta at 3.00 Å and 4 Hf at 3.06 Å [cuboctahedron]", "Ta1": "8 Mn at 2.64 Å and 6 Ta (2 at 3.03 and 4 at 3.06 Å)", "Ta2": "4 Mn at 2.63 Å, 4 Hf at 3.00 Å and 5 Ta (1 at 3.02 and 4 at 3.06 Å)", "Ta3": "8 Mn (4 at 2.64 and 4 at 2.65 Å) and 6 Ta (1 at 3.02, 1 at 3.03 and 4 at 3.06 Å)", "Mn1": "8 Ta (4 at 2.63 and 4 at 2.65 Å) and 5 Mn (1 at 3.04 and 4 at 3.06 Å)", "Mn2": "8 Ta at 2.64 Å and 6 Mn (2 at 3.04 and 4 at 3.06 Å)"}, "shortest_distances_of_other_pairs_Å": {"Hf–Mn": 3.57}, "lowest_mixture_of_other_formulas": [{"formula": "TaMn", "space_group": "Pm-3m", "share_of_atoms": 0.4, "formation_energy_eV_per_atom": -0.131, "structure_is_by_analogy": true}, {"formula": "HfMn2", "space_group": "P6_3/mmc", "share_of_atoms": 0.3, "formation_energy_eV_per_atom": -0.192, "structure_is_from": "the Materials Project"}, {"formula": "Ta", "space_group": "P-42_1m", "share_of_atoms": 0.3, "formation_energy_eV_per_atom": -0.01, "lies_below_the_elements_reference": true, "structure_is_from": "the Materials Project"}], "energy_above_that_mixture_meV_per_atom": 57}, "structure": {"cell": {"a": 3.063, "c": 16.25}, "sites": [["Hf", "1a", 0, 0, 0], ["Ta", "1d", 0.5, 0.5, 0.5], ["Ta", "2h", 0.5, 0.5, 0.1274], ["Ta", "2h", 0.5, 0.5, 0.3134], ["Mn", "2g", 0, 0, 0.2197], ["Mn", "2g", 0, 0, 0.4066]], "relaxed_in": "r²SCAN", "before_relaxation": {"source": "a calculated one from the Alexandria database", "space_group": "P4/mmm", "cell": {"a": 3.078, "c": 16.325}, "sites": [["Hf", "1a", 0, 0, 0], ["Ta", "1d", 0.5, 0.5, 0.5], ["Ta", "2h", 0.5, 0.5, 0.1268], ["Ta", "2h", 0.5, 0.5, 0.3133], ["Mn", "2g", 0, 0, 0.2193], ["Mn", "2g", 0, 0, 0.4065]]}}, "notes_on_the_results": {"notes": ["No lower state came from starting with parallel or opposed spins."]}, "run_times": {"relaxation_and_ground_state": ["The learned potential PET-OMat, first guess at the structure, which DFT may not use (10 atoms): 10 s on 4 vCPUs (AMD EPYC).", "Our DFT code, r²SCAN single point, 11 runs (10 atoms): from 8 s (256 k-points, light settings) to 28 s (256 k-points, spin-polarised, light settings) on 4 vCPUs (AMD EPYC), summing to 3.6 min.", "Our DFT code, r²SCAN single point, 7 runs (20 atoms, 128 k-points, spin-polarised, light settings): 15 to 26 s each on 16 vCPUs (AMD EPYC), summing to 2.3 min.", "Our DFT code, r²SCAN relaxation, 6 runs (10 atoms): from 9 s (288 k-points, 4 steps) to 22 s (256 k-points, spin-polarised, 7 steps) on 16 vCPUs (AMD EPYC), summing to 1.7 min.", "Our DFT code, r²SCAN single point (10 atoms, 256 k-points, spin-polarised, light settings): 45 s on 4 vCPUs (AMD EPYC).", "Our DFT code, r²SCAN single point with band energies (10 atoms, 324 k-points, bands at 162 k-points): 11 s on 16 vCPUs (AMD EPYC).", "Our DFT code, r²SCAN single point with density of states (10 atoms, 162 k-points, 1,296-point k-mesh for the density of states): 19 s on 4 vCPUs (AMD EPYC).", "Our DFT code, r²SCAN+SOC single point with density of states (10 atoms, 162 k-points, 1,296-point k-mesh for the density of states): 32 s on 16 vCPUs (AMD EPYC).", "Together these used 96 vCPU-minutes."]}}